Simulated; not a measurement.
{"formula": "VO2", "space_group": "C2/c", "property": "lattice thermal conductivity", "of": {"temperature_K": 600}, "method": {"name": "the phonons' Boltzmann equation with three-phonon, four-phonon and isotope scattering but none by spins, and wave-like tunnelling between branches, on forces from r²SCAN+U", "program": "The DFT code, phono3py 4.13 and FourPhonon 1.3, with our own scripts for the force constants", "known_error": "In our test of r²SCAN near 300 K on 44 crystals that are bonded in three dimensions, it lay typically 13% above single crystals' measured values and 50% above polycrystals', and one in ten was off by a factor of 2. None of those was a metal or a magnet, or held hydrogen."}, "notes": ["The conductivity is a mean over directions, for the perfect lattice as it is at 0 K, whether or not that survives to this temperature.", "The force constants were fitted to the forces in 58 randomly displaced supercells, with Born charges found by perturbation theory with PBEsol+U, on the crystal as relaxed in that, with a U of 2.4 eV on V.", "The strongest bonds set the cubic forces' share, which says little of a loosely held atom.", "The carriers' medians are weighted by the heat that each mode carries, and that of the free path needn't be the product of the other two. These medians follow whichever modes still carry the heat, so more scattering can raise them.", "Branches are counted from the lowest at each wavevector.", "The phonons' mesh has 630 wavevectors, and a listed mode's share of the heat is that of all its equivalent wavevectors together. The modes nearest Γ also stand for the longer waves that the mesh misses, so their shares, and those of the lowest frequencies, depend on the mesh.", "Tunnelling between branches is in the conductivity, and is left out of the shares of the heat and of the medians.", "An element's sites are numbered in the order in which the structure lists them.", "The heat capacity and the diffusivity too are the vibrations' alone.", "Wavevectors q are in the reciprocal axes of the conventional cell.", "The remaining notes are on the crystal's structure and ground state.", "In our tests on oxides, the gap in r²SCAN with a U missed measured ones by 0.5 eV on average, and was about as often too wide as too narrow.", "r²SCAN+U can choose the wrong magnetic order, or give one to a crystal that really has none.", "With a U, an order of the d orbitals can distort a crystal far more than it really does."], "caution": "Some of these results are doubtful; see the notes after them.", "values": {"conductivity_W_per_m_K": 7.0, "conductivity_by_axis_W_per_m_K": {"a": 8.0, "b": 5.9, "c": 7.1}, "isotopically_pure_conductivity_W_per_m_K": 7.0, "conductivity_in_100_nm_grains_W_per_m_K": 5.5, "conductivity_by_axis_within_one_100_nm_grain_W_per_m_K": {"a": 6.1, "b": 4.5, "c": 5.8}, "frequency_below_which_heat_is_carried_in_100_nm_grains_cm-1": {"50%": 112, "90%": 310}, "percent_of_heat_by_the_lowest_three_branches_in_100_nm_grains": 64, "lattice_thermal_diffusivity_mm2_per_s": 2.2, "isochoric_heat_capacity_MJ_per_m3_K": 3.15, "heat_carriers": {"median_free_path_nm": 16, "median_speed_km_per_s": 3.5, "median_lifetime_ps": 4.2, "percent_of_heat_capacity_that_carries_half_the_heat": 1.6}, "frequency_below_which_heat_is_carried_cm-1": {"50%": 99, "90%": 271}, "percent_of_heat_by_frequency_cm-1": {"0 to 50": 19, "50 to 100": 31, "100 to 150": 24, "150 to 200": 9, "200 to 250": 5, "250 to 300": 3, "300 to 350": 3, "350 to 400": 2, "over 400": 4}, "percent_of_heat_by_branch": {"1": 25, "2": 23, "3": 23, "4": 4, "5": 4, "6": 3, "7 to 36": 18}, "modes_that_carry_the_most_heat": [{"branch": 3, "at": "q = (1/9, 0, 0)", "equivalent_wavevectors": 2, "frequency_cm-1": 52, "speed_km_per_s": 7.7, "lifetime_ps": 20, "percent_of_heat": 2.6}, {"branch": 3, "at": "q = (1/9, 1/5, 0)", "equivalent_wavevectors": 4, "frequency_cm-1": 71, "speed_km_per_s": 7.0, "lifetime_ps": 12, "percent_of_heat": 2.5}, {"branch": 1, "at": "q = (1/9, 0, 0)", "equivalent_wavevectors": 2, "frequency_cm-1": 25, "speed_km_per_s": 3.7, "lifetime_ps": 72, "percent_of_heat": 2.1}, {"branch": 3, "at": "q = (0, 1/5, 0)", "equivalent_wavevectors": 2, "frequency_cm-1": 46, "speed_km_per_s": 5.7, "lifetime_ps": 20, "percent_of_heat": 1.9}, {"branch": 3, "at": "q = (0, 0, 1/7)", "equivalent_wavevectors": 2, "frequency_cm-1": 48, "speed_km_per_s": 6.0, "lifetime_ps": 15, "percent_of_heat": 1.4}, {"branch": 1, "at": "q = (0, 1/5, 0)", "equivalent_wavevectors": 2, "frequency_cm-1": 29, "speed_km_per_s": 3.5, "lifetime_ps": 41, "percent_of_heat": 1.4}, {"branch": 1, "at": "q = (1/9, 1/5, 0)", "equivalent_wavevectors": 4, "frequency_cm-1": 36, "speed_km_per_s": 3.5, "lifetime_ps": 23, "percent_of_heat": 1.3}, {"branch": 2, "at": "q = (0, 0, 1/7)", "equivalent_wavevectors": 2, "frequency_cm-1": 34, "speed_km_per_s": 4.4, "lifetime_ps": 22, "percent_of_heat": 1.1}], "heat_capacity_weighted_anharmonic_linewidth_percent_of_frequency": 2.3, "cubic_forces_at_classical_thermal_displacements_percent_of_harmonic": 22, "four_phonon_percent_of_heat_carrying_phonons_scattering": 7, "tunnelling_percent_of_conductivity": 7}, "structure": {"cell": {"a": 5.586, "b": 8.249, "c": 6.213, "beta": 91.24}, "sites": [["V", "4a", 0, 0, 0], ["V", "4e", 0, 0.3569, 0.25], ["O", "8f", 0.0005, 0.2366, 0.0352], ["O", "8f", 0.2347, 0.0234, 0.7461]], "relaxed_in": "r²SCAN+U (U = 1 eV on V)", "starting_structure": "a calculated one from the Open Quantum Materials Database"}, "ground_state": {"method": "r²SCAN+U", "program": "dft", "energy_above_hull_meV_per_atom": 22, "magnetic_order": "ferromagnetic", "kind_of_order_is_decided_in_this_method": false}, "notes_on_the_results": {"notes": ["The forces are those of the ferromagnetic state that was calculated, at 0 K. Its spins or orbitals then have less symmetry than the crystal, so the fit averages the force constants over their domains, and misses the harmonic forces by 0.7%. Heat that the spins carry is left out, and so is their scattering of phonons. That scattering would lower the lattice's part, above all where the spins are disordered. In our test at 300 K, MnF₂, MnO and MnTe, and NiO and Fe₂O₃ with a U, came out at 0.7 to 1.4 times their measured conductivities, but Cr₂O₃ at 3.4 times.", "The conductivity would be 8% higher without four-phonon scattering, and unchanged in the relaxation-time approximation.", "Our own correction for the longest sound waves, which phono3py's mesh samples poorly, gives 10% of the conductivity.", "The grains' walls are taken to scatter every phonon. The conductivity in grains includes 0.49 W/(m K) of tunnelling, which was calculated again with the walls' scattering added to the modes' widths. The values by axis within one grain include tunnelling.", "Tunnelling isn't calculated again for the mean values without four-phonon scattering and with one isotope of each element, but is held at 0.49 W/(m K).", "By the fitted force constants, the lowest optical mode at Γ is 162 cm⁻¹, moving the atoms mostly along c, with 53% of its kinetic energy on O (50% on O1) and 47% on V (47% on V2); and the lowest mode of the waves that double the cell, at q = (1/2, 1/2, 0), is 85 cm⁻¹, moving the atoms mostly along b, with 62% of its kinetic energy on V (33% on V1 and 29% on V2) and 38% on O (22% on O1 and 15% on O2). A mode can be low because its atoms are heavy, so these shares needn't show which atom is held most loosely.", "A separate calculation of its harmonic spectrum, by frozen waves, found no imaginary mode at its own wavevectors.", "The remaining notes are on the crystal's structure and ground state.", "The crystal's relaxation began in space group Cmcm with 12 atoms in the primitive cell, and didn't keep that symmetry.", "The crystal lies 22 meV per atom above another structure of this formula, one from our own calculations in space group P2_1/c.", "Another structure of this formula, a measured one (COD 3000344) in space group P2_1/c, lies 13 meV per atom below the crystal.", "The magnetic order is undecided, since the lowest states are too close to rank with confidence."]}, "run_times": {"this_property": ["Drawing of randomly displaced supercells: 2 s on 4 vCPUs (Intel Xeon).", "r²SCAN+U single point, 62 runs (spin-polarised): from 59 s (72 atoms, 2×2×2 k-mesh) to 11 min (120 atoms, 12 k-points) on 16 vCPUs (AMD EPYC), summing to 3.6 h.", "PBEsol+U single point, 5 runs (spin-polarised): from 14 s (24 atoms, 24 k-points, light settings) to 32 s (24 atoms, 36 k-points) on 4 vCPUs (AMD EPYC), summing to 1.8 min.", "PBEsol+U single point (24 atoms, 192 k-points, spin-polarised): 35 s on 16 vCPUs (AMD EPYC).", "PBEsol+U search for the lowest filling of the orbitals, 2 runs (24 atoms, 12 k-points, spin-polarised, light settings): 13 s to 3.3 min each on 4 vCPUs (AMD EPYC).", "PBEsol+U relaxation, 2 runs (24 atoms, spin-polarised): 35 s (140 k-points, 2 steps) and 52 s (72 k-points, 8 steps) on 16 vCPUs (AMD EPYC).", "PBEsol+U single point with band energies, 2 runs (12 atoms, 294 k-points, spin-polarised): 11 s (bands at 15 k-points) and 17 s (bands at 277 k-points) on 16 vCPUs (AMD EPYC).", "PBEsol+U DFPT permittivity and Born charges with their ground state (12 atoms, 180 k-points, further k-points of its own for the field's response, spin-polarised): 1.8 min on 16 vCPUs (AMD EPYC).", "phono3py and FourPhonon, phonon Boltzmann transport with three-phonon scattering and randomly sampled four-phonon processes, after a fit of force constants to given forces (12 atoms, 630 three-phonon q-points): 5.8 min on 16 vCPUs (AMD EPYC).", "Together these used 60 vCPU-hours."]}}